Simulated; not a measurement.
{"formula": "Y2IrSi", "space_group": "Amm2", "property": "plasma frequency and Fermi velocity", "method": {"name": "r²SCAN", "program": "The DFT code and BoltzTraP2 26.3.1", "known_error": "In our tests on 28 metals, its plasma frequencies missed the measured ones by 13% in the median and were mostly too high, most of all in the magnets Fe and FeSn, at 1.7 and 2.6 times the measured."}, "notes": ["BoltzTraP2 interpolated the bands from 980 irreducible k-points. The sums over the Fermi surface are at 300 K, without spin–orbit coupling. The plasma frequency is Drude's, unscreened. All electrons are taken to have one mean free path λ, which isn't calculated. Correlations that make electrons heavier are left out."], "values": {"plasma_frequency_eV": 3.14, "rms_fermi_velocity_1e5_m_per_s": 3.82, "resistivity_times_mean_free_path_1e-16_ohm_m2": 20.9, "lowest_plasma_frequency_eV": 1.85, "highest_plasma_frequency_eV": 3.79, "resistivity_times_mean_free_path_along_best_axis_1e-16_ohm_m2": 15.7, "resistivity_times_mean_free_path_along_worst_axis_1e-16_ohm_m2": 57.7}, "structure": {"cell": {"a": 3.938, "b": 4.201, "c": 10.631}, "sites": [["Y", "2a", 0, 0, 0], ["Y", "2b", 0.5, 0, 0.2826], ["Ir", "2a", 0, 0, 0.7176], ["Si", "2b", 0.5, 0, 0.5779]], "relaxed_in": "r²SCAN", "starting_structure": "a calculated one from the Alexandria database"}, "ground_state": {"method": "r²SCAN", "program": "dft", "energy_above_hull_meV_per_atom": 44, "magnetic_order": "none"}, "notes_on_the_results": {"notes": ["The plasma frequency is 3.79 eV along a, 3.43 along b and 1.85 along c, with a root mean square of 3.14. On their own k-mesh, these sums have 0.57 states per eV and atom at the Fermi level.", "The resistivity times λ is 15.7 × 10⁻¹⁶ Ω m² along b, 16.1 along a and 57.7 along c, with a harmonic mean of 20.9."]}, "run_times": {"this_property": ["r²SCAN single point with band energies, 4 runs (4 atoms, 480 k-points): from 21 s to 26 s (both of those: bands at 320 k-points) on 4 vCPUs (AMD EPYC), summing to 94 s.", "r²SCAN single point with band energies (4 atoms, 480 k-points, bands at 980 k-points): 9 s on 16 vCPUs (AMD EPYC).", "BoltzTraP2, band interpolation and Boltzmann transport, 3 runs (4 atoms, 4 bands): from 4 s (385 irreducible k-points) to 8 s (980 irreducible k-points) on 4 vCPUs (AMD EPYC), summing to 17 s.", "Together these used 9.8 vCPU-minutes."]}}